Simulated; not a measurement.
{"formula": "Cu2HgGeTe4", "space_group": "I-42m", "property": "surface energy and work function", "of": {"face": "(1 1 2)", "terminations": ["Cu2HgGe, with Te at 0.69 Å beneath it as cut", "2 Te, with Te at 0.09 Å beneath it as cut"]}, "method": {"name": "r²SCAN+rVV10 on a slab", "program": "dft", "known_error": "In our r²SCAN tests, work functions were 0.2 eV too low on average and up to 0.7 (37 faces of 16 crystals), and five elements' mean surface energies within 21% of measurement; compounds' are untested."}, "notes": ["The surface stress is rough: in our test on one face of a metal, it went from 0.8 to 1.9 N/m with the mesh and the thickness.", "The cut breaks 3.1 Cu–Te (2.55 Å), 1.6 Ge–Te (2.63 Å) and 1.6 Hg–Te (2.83 Å) bonds per nm², for the two new faces together.", "The slab's two sides differ, so its energy and stress are their means, and any pair of numbers is in the order of the terminations.", "The slab is bare and stoichiometric. A learned potential (PET-OMat) chose its cut and starting positions, from which r²SCAN+rVV10 relaxed it, with its middle held. A reconstruction may have been missed, and no other thickness was tried.", "The values leave out spin–orbit coupling.", "The remaining notes are on the crystal's structure and ground state.", "r²SCAN+rVV10 puts Cu's and Ag's filled d levels too high, so such a compound's gap is typically 0.6 to 1.1 eV too narrow, and can close."], "values": {"mean_surface_energy_J_per_m2": 0.48, "work_function_eV": [4.49, 5.63], "mean_tensile_surface_stress_averaged_over_directions_N_per_m": 0.5, "outer_atoms_move_out_from_slab_middle_A": [{"Hg": -0.59, "Cu": -0.58, "Ge": 0.58}, {"Te": 0.02}]}, "structure": {"cell": {"a": 6.153, "c": 11.908}, "sites": [["Cu", "4d", 0, 0.5, 0.25], ["Hg", "2a", 0, 0, 0], ["Ge", "2b", 0, 0, 0.5], ["Te", "8i", 0.2357, 0.2357, 0.3617]], "relaxed_in": "r²SCAN+rVV10", "starting_structure": "a calculated one, made by putting other elements into a structure from the Materials Project or the Crystallography Open Database and relaxing it with the learned potential PET-OMat", "slab": {"atoms": 24, "thickness_A": 10.5, "surface_cell": {"a": 7.37, "b": 8.7, "gamma": 90.0}}}, "ground_state": {"method": "r²SCAN+rVV10", "program": "dft", "energy_above_hull_meV_per_atom": 1, "magnetic_order": "none"}, "run_times": {"this_property": ["The learned potential PET-OMat, first guess at the structure, which DFT may not use (8 atoms): 8 s on 4 vCPUs (AMD EPYC).", "The learned potential PET-OMat, screening and relaxations of candidate slabs, 3 runs (at most 112 atoms): from 49 s (1 face) to 4.3 min (13 faces) on 16 vCPUs (Intel Xeon), summing to 6.0 min.", "r²SCAN+rVV10 relaxation in a fixed cell (24 atoms, 25 k-points, cell with vacuum, 5 steps): 91 s on 16 vCPUs (AMD EPYC).", "r²SCAN+rVV10 relaxation in a fixed cell (24 atoms, 36 k-points, cell with vacuum, 6 steps): 3.3 min on 4 vCPUs (Intel Xeon Platinum 8488C).", "r²SCAN+rVV10 single point (24 atoms, 56 k-points, cell with vacuum): 71 s on 16 vCPUs (AMD EPYC).", "r²SCAN+rVV10 single point, 3 runs: from 2.8 min (24 atoms, 81 k-points, cell with vacuum) to 3.8 min (8 atoms, 1,064 k-points) on 4 vCPUs (Intel Xeon), summing to 9.5 min.", "r²SCAN+rVV10 single point with band energies (24 atoms, 81 k-points, bands at 16 k-points, cell with vacuum): 61 s on 16 vCPUs (AMD EPYC).", "r²SCAN+rVV10 relaxation in a fixed cell (48 atoms, 18 k-points, cell with vacuum, 6 steps): 2.2 min on 16 vCPUs (AMD EPYC).", "r²SCAN+rVV10 single point (48 atoms, 45 k-points, cell with vacuum): 1.9 min on 16 vCPUs (AMD EPYC).", "r²SCAN+rVV10 single point (16 atoms, 540 k-points): 3.2 min on 4 vCPUs (AMD EPYC 9R45).", "r²SCAN+rVV10 single point with band energies (48 atoms, 45 k-points, bands at 14 k-points, cell with vacuum): 3.0 min on 16 vCPUs (AMD EPYC).", "Together these used 5.6 vCPU-hours.", "These runs were for 3 cuts of its faces together."]}}